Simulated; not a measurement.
{"formula": "TiTaNbW", "space_group": "F-43m", "property": "magnetic ground state among collinear orders", "method": {"name": "r²SCAN", "program": "dft", "known_error": "On metals with no moment on V to Ni or in an f shell in our tests, it told rightly whether a magnet has a net moment or is an antiferromagnet in 4 of 7, gave moments to 7 of 18 that have no magnetic order, and made weak magnets' moments several times too large. Its competing phases and elements may have used any of our builds. Put on one zero, their energies agreed within 0.13 meV per atom in nine of ten, but about one magnetic run in fifty ended in another state."}, "notes": ["The moments are spins alone, and a site's is that within a sphere whose radius is about 0.4 of its atom's shortest bond.", "The values with spin–orbit coupling rest on a further run, with no atom moved and the spins started along c. All the others leave it out.", "r²SCAN can give a metal moments that are too large, or that the real one lacks, and can choose the wrong order."], "caution": "Some of these results are doubtful; see the notes after them.", "structure": {"cell": {"a": 6.494}, "sites": [["Ti", "4a", 0, 0, 0], ["Ta", "4c", 0.25, 0.25, 0.25], ["Nb", "4d", 0.75, 0.75, 0.75], ["W", "4b", 0.5, 0.5, 0.5]], "relaxed_in": "r²SCAN", "starting_structure": "a calculated one from the Alexandria database"}, "values": {"magnetic_order": "antiferromagnetic", "kind_of_order_is_decided_in_this_method": true, "net_moment_μB_per_formula_unit": 0.0, "site_moments_μB": {"Ti": [0.69, -0.69], "Ta": [0.07, -0.07], "Nb": [0.06, -0.06]}, "with_spin_orbit": {"sizes_of_spin_moments_μB": {"Ti": 0.69}}, "without_it_on_the_same_k_points": {"sizes_of_spin_moments_μB": {"Ti": 0.69}}, "list_of_orders": [{"order": "the ground state's order (spins opposed in half of the Ti–Ti pairs at 4.59 Å)", "energy_meV_per_magnetic_atom": -3.7}, {"order": "parallel spins", "energy_meV_per_magnetic_atom": 0}, {"order": "spins opposed in 7/12 of the Ti–Ti pairs at 4.59 Å (0.4 μB on Ti)", "energy_meV_per_magnetic_atom": 23}, {"order": "no moments", "energy_meV_per_magnetic_atom": 25}]}, "ground_state": {"method": "r²SCAN", "program": "dft", "energy_above_hull_meV_per_atom": 51}, "notes_on_the_results": {"notes": ["By their coarse meshes of k-points, the list's energies can be several meV off.", "Spins are opposed in half of the Ti–Ti pairs at 4.59 Å and in all at 6.49 Å. The spins form alternating (111) layers, 3.7 Å apart.", "This is the lowest state found from six collinear starts. The list's distances and energies, per Ti, are from rougher runs with fewer k-points, on the structure relaxed from parallel spins. With the two compared states relaxed and with the full k-points, this state lies 7.0 meV per Ti below parallel spins.", "In its magnetic order, a distortion strains the crystal by up to 0.9%, which is averaged out in the structure that is given."]}}